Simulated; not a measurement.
{"formula": "K2CoSi4O10", "space_group": "P-1", "property": "relaxed structure and formation energy", "method": {"name": "r²SCAN+U (U = 2.3 eV on Co)", "program": "dft", "known_error": "On oxides and halides with a U in our tests, it missed measured formation enthalpies by 0.03 eV per atom and volumes by 1% on average. Its competing phases and elements may have used any of our builds. Put on one zero, their energies agreed within 0.13 meV per atom in nine of ten, but about one magnetic run in fifty ended in another state."}, "notes": ["The hull is built from a list of measured and predicted phases of these elements, in the same method. Most of those were relaxed by a learned potential and then loosely by DFT, which in a few left the potential's cell as it was.", "The energies of the metals with a U, and of O₂, F₂ and Cl₂, each have a shift that is fitted to measured formation enthalpies.", "A label such as K1 counts that element's sites, in the structure's order.", "The formation energy is relative to bcc K, Co's fitted energy, diamond Si and O₂'s fitted energy.", "Our list of phases has no other structure of this formula, so none was compared.", "In our tests on oxides, the gap in r²SCAN with a U missed measured ones by 0.5 eV on average, and was about as often too wide as too narrow.", "r²SCAN+U can choose the wrong magnetic order, or give one to a crystal that really has none."], "caution": "Some of these results are doubtful; see the notes after them.", "structure": {"cell": {"a": 7.101, "b": 8.172, "c": 9.973, "alpha": 105.16, "beta": 101.06, "gamma": 112.85}, "sites": [["K", "2i", 0.1729, 0.3113, -0.0012], ["K", "2i", 0.2312, 0.7325, 0.4163], ["Co", "2i", 0.2558, 0.1963, 0.5983], ["Si", "2i", 0.1165, 0.8796, 0.7371], ["Si", "2i", 0.2768, 0.6002, 0.7873], ["Si", "2i", 0.3083, 0.1294, 0.2637], ["Si", "2i", 0.4243, 0.8102, 0.1295], ["O", "2i", 0.0761, 0.1256, 0.1929], ["O", "2i", 0.0902, 0.9294, 0.5935], ["O", "2i", 0.1177, 0.6725, 0.7048], ["O", "2i", 0.1742, 0.3754, 0.7165], ["O", "2i", 0.2786, 0.9185, 0.1691], ["O", "2i", 0.2873, 0.659, 0.9599], ["O", "2i", 0.3425, 0.0378, 0.8712], ["O", "2i", 0.3738, 0.1731, 0.434], ["O", "2i", 0.4536, 0.7006, 0.2346], ["O", "2i", 0.4798, 0.2862, 0.2167]], "relaxed_in": "r²SCAN+U (U = 2.3 eV on Co)", "before_relaxation": {"source": "a guess, made by putting other elements into another crystal's structure, and relaxing or resizing it with learned potentials", "space_group": "P-1", "cell": {"a": 7.122, "b": 8.234, "c": 10.017, "alpha": 106.01, "beta": 100.59, "gamma": 112.35}, "sites": [["K", "2i", 0.182, 0.3144, 0.0018], ["K", "2i", 0.2341, 0.7509, 0.4137], ["Co", "2i", 0.2646, 0.1987, 0.6042], ["Si", "2i", 0.1197, 0.8853, 0.7382], ["Si", "2i", 0.28, 0.6033, 0.7809], ["Si", "2i", 0.3066, 0.1239, 0.266], ["Si", "2i", 0.4254, 0.807, 0.125], ["O", "2i", 0.0765, 0.1196, 0.1951], ["O", "2i", 0.1008, 0.9387, 0.5978], ["O", "2i", 0.1232, 0.6807, 0.7052], ["O", "2i", 0.1765, 0.38, 0.7084], ["O", "2i", 0.2812, 0.9161, 0.1661], ["O", "2i", 0.2957, 0.6602, 0.9543], ["O", "2i", 0.3412, 0.0445, 0.8742], ["O", "2i", 0.3679, 0.158, 0.4345], ["O", "2i", 0.449, 0.6964, 0.2285], ["O", "2i", 0.48, 0.2855, 0.2265]]}}, "values": {"formation_energy_eV_per_atom": -2.773, "energy_above_hull_meV_per_atom": 0, "band_gap_eV": 3.64, "gap_is_direct": false, "least_direct_gap_eV": 3.72, "density_g_per_cm3": 2.8, "volume_Å3_per_atom": 14.29, "magnetic_order": "ferromagnetic", "kind_of_order_is_decided_in_this_method": false, "net_moment_μB_per_formula_unit": 3.0, "dimensions_of_bonding": 3, "is_polar": false, "nearest_neighbours_Å": {"Si–O": 1.57, "Co–O": 1.97, "K–O": 2.6}, "neighbours": {"K1": "9 O at 2.79 to 3.46 Å [1 more O at 3.68 Å]", "K2": "8 O at 2.60 to 3.28 Å [1 more O at 3.91 Å]", "Co": "5 O (4 at 1.97 to 2.08 and 1 at 2.44 Å)", "Si1, Si2, Si3 and Si4": "4 O at 1.57 to 1.65 Å [SiO₄ tetrahedron, angles 104 to 114°]", "O1, O5 and O6": "2 Si at 1.64 to 1.65 Å (130 to 147° apart) and 2 K (1 at 2.79 to 2.87 and 1 at 3.12 to 3.46 Å)", "O2": "1 Si at 1.58 Å, 2 Co at 2.02 and 2.44 Å and 1 K at 2.68 Å", "O3": "2 Si at 1.64 and 1.65 Å (134° apart) and 2 K at 2.99 and 3.24 Å", "O4, O8 and O9": "1 Si at 1.57 to 1.58 Å, 1 Co at 1.97 to 2.08 Å (Si–O–Co 122 to 141°) and 2 K (1 at 2.60 to 2.65 and 1 at 3.00 to 3.28 Å)", "O7 and O10": "2 Si at 1.63 to 1.64 Å (132 to 150° apart) and 1 K at 2.88 to 3.04 Å"}, "shortest_distances_of_other_pairs_Å": {"Si–Si": 2.99, "Co–Si": 3.16, "K–Si": 3.35, "K–Co": 3.5, "Co–Co": 3.5}, "lowest_mixture_of_other_formulas": [{"formula": "K2CoSi3O8", "space_group": "P1", "share_of_atoms": 0.824, "formation_energy_eV_per_atom": -2.69, "structure_is_by_analogy": true}, {"formula": "SiO2", "space_group": "P3_221", "share_of_atoms": 0.176, "formation_energy_eV_per_atom": -3.12, "structure_is_from": "the Materials Project"}], "energy_above_that_mixture_meV_per_atom": -7}, "notes_on_the_results": {"notes": ["DFT reaches this structure both by itself and after a learned potential has taken the relaxation's first steps. No distortion of lower symmetry was looked for, except any that an order of spins or orbitals brings, so the crystal may be unstable against one.", "The lowest orders that were compared lie within 1 meV per magnetic atom of each other, so in this method the crystal would order only below about 10 K, if at all, unless other pairs of spins couple more strongly.", "Through its 5 O, Co shares an edge with 1 Co, and corners with 5 Si. Through its 4 O, Si1 shares corners with 2 Co and 3 Si (Si–O–Si 130 to 134°). Through their 4 O, Si2 to Si4 each share corners with 1 Co and 3 Si (Si–O–Si 130 to 150°). That count leaves out K.", "The relaxed crystal is itself among the listed phases, one built by analogy with a form of Na₂CoSi₄O₁₀.", "The magnetic order is undecided, since the lowest states are too close to rank with confidence.", "Occupations of the d shells' natural orbitals, out of 1 for each spin, with U = 2.3 eV on Co: Co, majority 1.00 × 4, 0.99 and minority 1.00, 0.99, 0.10, 0.08, 0.07.", "The electrons with a U may settle in several states, and this is the lowest that a search found in this cell.", "The band gap runs from the top of the valence bands at the zone-boundary point k = (0.5, 0, −0.5) in the minority spin to the bottom of the conduction bands at Γ in the other. The least direct gap within one spin lies at Γ. Here k is in the reciprocal axes of the conventional cell."]}, "run_times": {"relaxation_and_ground_state": ["The learned potential PET-OMat, first guess at the structure, which DFT may not use (34 atoms): 14 s on 4 vCPUs (AMD EPYC).", "r²SCAN+U single point, 33 runs: from 11 s (34 atoms, 12 k-points, spin-polarised, light settings) to 1.9 min (68 atoms, 48 k-points, spin-polarised) on 16 vCPUs, summing to 16 min.", "r²SCAN+U search for the lowest filling of the orbitals, 3 runs (34 atoms, 8 k-points, spin-polarised, light settings): 86 s to 5.4 min each on 4 vCPUs (Intel Xeon), summing to 12 min.", "r²SCAN+U relaxation, 2 runs (34 atoms, spin-polarised): 30 s (12 k-points, 6 steps) and 2.0 min (24 k-points, 11 steps) on 16 vCPUs (Intel Xeon).", "r²SCAN+U single point with band energies, 2 runs (34 atoms, 96 k-points, spin-polarised): 2.4 min (bands at 107 k-points) and 2.7 min (bands at 45 k-points) on 16 vCPUs (Intel Xeon).", "Together these used 7.2 vCPU-hours."]}}